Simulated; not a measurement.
{"formula": "LiZnPS4", "space_group": "I-4", "property": "spin–orbit splittings at the band edges", "method": {"name": "r²SCAN with spin–orbit coupling", "program": "dft", "known_error": "In our tests on 11 semiconductors with no atom heavier than tellurium, r²SCAN's split-off energies were typically 5% under the measured ones (in Carrier and Wei, arXiv:cond-mat/0403409), while its gaps are usually too narrow, and its spin splittings have had only one test against measurement (Sakano et al., arXiv:1205.3005)."}, "notes": ["The bands, and so the gap, were made self-consistent with spin–orbit coupling, with no atom moved.", "Coordinates of k are in the reciprocal axes of the conventional cell.", "The remaining notes are on the crystal's structure and ground state.", "The gap in r²SCAN is typically 20 to 30% too narrow, by our tests."], "values": {"r²SCAN_gap_without_the_coupling_eV": 3.08, "r²SCAN_gap_with_the_coupling_eV": 3.08, "valence_top_at": "zone-boundary point k = (0.5, 0.5, 0)", "conduction_bottom_at": "zone-boundary point k = (0, 0, 1)", "valence_spin_splitting_meV": 0, "valence_spin_splitting_coefficient_α_eV_Å": "under 0.05", "conduction_spin_splitting_meV": 0, "conduction_spin_splitting_coefficient_α_eV_Å": "under 0.05"}, "measured": ["Measured: band gap 3.38 eV (powder, optical gap).", "Measured: optical gap 3.38 eV (at an unstated temperature)."], "structure": {"cell": {"a": 5.772, "c": 8.973}, "sites": [["Li", "2a", 0, 0, 0], ["Zn", "2b", 0, 0, 0.5], ["P", "2c", 0, 0.5, 0.25], ["S", "8g", 0.2095, 0.2764, 0.3659]], "relaxed_in": "r²SCAN", "starting_structure": "a measured one from the Crystallography Open Database"}, "ground_state": {"method": "r²SCAN", "program": "dft", "energy_above_hull_meV_per_atom": 0, "magnetic_order": "none"}, "notes_on_the_results": {"notes": ["Without the coupling, neither edge is a threefold level that lies clear of the other bands, so no split-off energy is given.", "Spins at the valence edge: the band's two branches lie within 1 meV of each other. Near the zone-boundary point k = (0.5, 0.5, 0) they have no splitting that is linear in k, or one with a coefficient under 0.05 eV Å. The fit gives about 0.022, which is too small to be resolved here.", "Spins at the conduction edge: the band's two branches lie within 1 meV of each other. Near the zone-boundary point k = (0, 0, 1) they have no splitting that is linear in k, or one with a coefficient under 0.05 eV Å. The fit gives about 0.012, which is too small to be resolved here."]}, "run_times": {"this_property": ["r²SCAN+SOC single point with band energies (7 atoms, 4×4×4 k-mesh, with a search for the band edges over many further k-points): 11 s on 16 vCPUs (AMD EPYC)."]}}